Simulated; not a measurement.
{"fragment": "Co(CO)3(NO)", "formula": "CoC3NO4", "covered_by": "Co*, 6 in the cell, or 5.4 a nm²", "face": "CoSi₂(111)", "about": "Part of a network of reactions for the thermal atomic layer deposition of CoSi2 on itself. The slab was cut from the crystal at rev-vdW-DF2's lattice (a = 5.349 Å), and is 10.7 Å thick, with its lowest 50% of atoms held and Si outermost. In rev-vdW-DF2 it had the lowest surface energy of 18 endings of 9 low-index faces that aren't polar, each in its smallest cell, at chemical potentials midway between those of the film's equilibria with its two neighbouring solids. In rev-vdW-DF2's tests of this slab with Cl, CO and an adatom, a finer k-mesh than the energies' moved an energy of adsorption by up to 0.02 eV (1.6%), a wider cell (where the site was the same) by 0.01 eV (1.2%), and more held layers by 0.09 eV (7.5%), where the percentages are of those energies' mean size.", "method": "Plane-wave PAW DFT in our DFT code. rev-vdW-DF2 made the structures and vibrations, from starts that learned potentials proposed, and r²SCAN+rVV10, optB88-vdW and RPBE are single points on those structures. optB88-vdW is close kin to rev-vdW-DF2, so their agreement shows little. RPBE has no dispersion, so it binds large fragments too weakly, to the slab and to each other. A star marks what is adsorbed. Energies are electronic, with no zero-point energy unless they say so. PET-MAD ran with D3 dispersion. The slab is Co36Si72, with its lowest 54 atoms held, in a cell of 1.12 nm² by 30 Å, with a dipole correction. Its k-mesh is 2×2 shifted for structures and 3×3 shifted for energies, which are extrapolated from a Gaussian smearing of 0.2 eV. Each energy had a search for lower electronic states. rev-vdW-DF2's also tested for a magnet, and the other methods have spin only where it found one. But r²SCAN+rVV10, which favours magnets, was tried with spin on this layer in any case. In a bond or a structure the slab's atoms are marked (s) and the layer's (l), and z is from the slab's highest atom under the layer alone. Atoms count as bonded within 1.22 times the sum of their covalent radii plus 0.1 Å, and hollows of different stacking aren't told apart. Wavenumbers are with the slab held still, so by the reduced mass the stretch of a bond to one of its atoms is too low, by up to about half where that atom is much the lighter. The layer is held still too, so the stretch of a heavy atom's bond to one of its light atoms can be several times too low. The layer serves as the surface. Its atoms stay near their places in the lowest arrangement found in which all touch the slab, and none of the slab's moves by over about 1.8 Å. Each energy is taken against that layer alone. Whatever the equation names is added to the whole layer. Whether such a layer would form, or last at a process's temperature, isn't tested here.", "the_layer_alone_in_rev-vdW-DF2": {"copies_by_their_bonds": {"Co to 3 Co and 4 Si": 6}}, "known_errors": ["Against 9 binding energies of H, O and small molecules on Ru, Rh and Ir, derived from measurements, the mean absolute error was 0.33 eV (29% of the mean size) in rev-vdW-DF2, 0.49 (43%) in r²SCAN+rVV10, 0.33 (29%) in optB88-vdW and 0.29 (25%) in RPBE. In rev-vdW-DF2, all of them were too strong. RPBE's error is mostly that of NH₃ and two alkanes, which it binds too weakly or not at all. In rev-vdW-DF2, 7 differences between them of over 0.2 eV (0.61 on average) were 25% off, and 100% had the right sign. So rev-vdW-DF2 missed our pass mark (0.2 eV and 25%, with differences under 50% off and 85% right in sign). Trends between faces are barely tested. No measured case had a halogen, a precursor or a large ligand, or was on Mo or a compound.", "In all 26 whole reactions that were checked against tabulated enthalpies (of metal halides, carbonyls and RuO₄), all four methods put the way from the gaseous precursor to the film too far uphill, by a mean 1.6 to 1.9 eV a molecule (47% to 57% of the mean size). Their spread doesn't show this error, and how it's shared among the steps is unknown.", "That check is of clean faces. Among spectators only two values were checked, water's binding among O on Ru and CO's barrier to burning among O on Rh (with 0.44 of a layer, against the measured 0.5), and the mean absolute error was 0.18 eV (20% of the mean size) in rev-vdW-DF2, 0.33 (37%) in r²SCAN+rVV10, 0.18 (21%) in optB88-vdW and 0.27 (30%) in RPBE. These are too few for a pass.", "A lower arrangement may exist. A fragment that is no step's reactant has seldom had such a start.", "Of 161 random states and tops on covered faces, a search twice as long from another seed found one lower by over 0.1 eV for 29 (18%), by 1.12 eV at most, and only a higher one for 25. It found one for 1 of the 2 that had none.", "In 14 random cases with no spin in the narrower cells, VASP's r²SCAN+rVV10 gave the saddles' heights over their two ends within 0.008 eV of this program's on average (1.0% of their mean size), and 0.04 eV at worst."], "search": "The learned potential PET-MAD relaxed 112 starts, and then 96 changes to the lowest. The starts brought the free molecule down onto the layer, and as that could bond its centre to the surface, 72 more were docked. Another learned potential relaxed the lowest again, with more starts. DFT relaxed 5 of the proposed structures.", "reaction": "Co(CO)3(NO)(g) → Co(CO)3(NO)*", "its_energy_eV": {"covered": {"rev-vdW-DF2": -2.79, "r²SCAN+rVV10": -2.95, "optB88-vdW": -2.81, "RPBE": -1.24, "range": "1.71 eV, 70% of their mean size (0.16 eV without RPBE)", "signs": "agree"}, "clean": {"rev-vdW-DF2": -0.39, "r²SCAN+rVV10": -0.46, "optB88-vdW": -0.52, "RPBE": 0.21}}, "rise_from_the_clean_face_eV": {"rev-vdW-DF2": -2.39, "r²SCAN+rVV10": -2.49, "optB88-vdW": -2.29, "RPBE": -1.45, "range": "1.04 eV, 48% of their mean size (0.20 eV without RPBE)", "signs": "agree"}, "in_rev-vdW-DF2": {"bonded": "Co to 2 Co and 1 Si; C to 1 Co; N to 1 Co; O to 1 Co", "bonded_on_the_clean_face": "no bond to the slab", "bonds_to_the_slab_Å": {"Co1–Si(s)": [2.48], "Co1–Co(l)": [2.57, 2.61], "C4–Co(l)": [1.85], "N8–Co(l)": [1.76], "O9–Co(l)": [1.89]}, "own_bonds_Å": {"Co1–C2": 1.77, "C2–O3": 1.15, "Co1–C4": 2.01, "C4–O5": 1.17, "Co1–C6": 1.77, "C6–O7": 1.15, "Co1–N8": 1.9, "N8–O9": 1.27}, "bader_charge_e": -0.82, "bader_charges_e": {"Co1": 0.59, "C2": 0.91, "O3": -1.12, "C4": 0.77, "O5": -1.09, "C6": 0.99, "O7": -1.09, "N8": -0.23, "O9": -0.55}, "work_function_eV": {"the_layer_alone": 4.79, "with_it": 5.36}, "wavenumbers_cm-1": "38 46 59 62 99 114 119 154 214 221 293 353 372 375 395 412 420 433 475 502 521 551 620 1184 1842 1976 2039", "structure_Å": "Co1 0.00 0.00 2.17; C2 1.36 -1.13 2.31; O3 2.25 -1.84 2.49; C4 -1.59 -1.22 2.25; O5 -2.21 -1.60 3.17; C6 0.06 0.44 3.88; O7 0.12 0.72 5.00; N8 -0.89 1.62 1.75; O9 -2.14 1.80 1.90; Si(s) 0.50 -0.28 -0.25; Co(l) -1.43 -1.30 0.41; Co(l) 0.25 1.89 0.44; Co(l) -3.26 1.95 0.39"}, "notes": ["Co(CO)3(NO)* is bound differently on the clean face (no bond to the slab), so the two faces' values are of unlike states."], "doubts": ["Some of these results are doubtful; see the notes after them."], "notes_on_the_results": {"doubts": ["Co(CO)3(NO)* has a moment in r²SCAN+rVV10 that differs from rev-vdW-DF2's by over 2 μB, so that energy may include the slab's own magnetism.", "In rev-vdW-DF2 1 of 5 starts of Co(CO)3(NO)* didn't stay as they were. The lowest of those became Co(CO)2(NO)* + CO*, 0.46 eV below the given state, which may be short-lived.", "On PET-MAD 12 of 112 starts of Co(CO)3(NO)* broke up, so it may split as it lands. Its state is only the lowest that stayed whole.", "The layer alone has a moment in r²SCAN+rVV10 that differs from rev-vdW-DF2's by over 2 μB, so that energy may include the slab's own magnetism."]}, "run_times": ["a search for a fragment's layers with the learned potential PET-MAD (134 atoms): 1,951 s on 16 vCPUs (AMD EPYC).", "anneals by molecular dynamics, and relaxations with a learned potential, and not DFT (114 atoms): 98 s on one shared H100.", "relaxations with a learned potential, and not DFT, 2 runs (114 to 123 atoms): 1 to 73 s each on one shared H100.", "rev-vdW-DF2 relaxation of a slab in our DFT code, 10 runs (114 to 123 atoms): 91 to 778 s each on 16 vCPUs (AMD EPYC, Intel Xeon).", "rev-vdW-DF2 single point on a slab in our DFT code, with a search for lower electronic states, 4 runs (114 to 123 atoms): 42 to 898 s each on 16 vCPUs (AMD EPYC, Intel Xeon).", "a search for a fragment's poses with the learned potential PET-MAD (123 atoms): 3,215 s on 16 vCPUs (Intel Xeon).", "r²SCAN+rVV10 single point on a slab in our DFT code, with a search for lower electronic states, 2 runs (114 to 123 atoms): 181 to 552 s each on 16 vCPUs (AMD EPYC, Intel Xeon).", "optB88-vdW single point on a slab in our DFT code, with a search for lower electronic states, 2 runs (114 to 123 atoms): 92 to 183 s each on 16 vCPUs (Intel Xeon).", "RPBE single point on a slab in our DFT code, with a search for lower electronic states, 2 runs (114 to 123 atoms): 46 to 80 s each on 16 vCPUs (AMD EPYC, Intel Xeon).", "r²SCAN+rVV10 single point on a slab in our DFT code, with a search for lower electronic states, 2 runs (114 to 123 atoms): 589 to 613 s each on 32 vCPUs (AMD EPYC, Intel Xeon).", "rev-vdW-DF2 force constants of an adsorbate by finite differences in our DFT code, 2 runs (123 atoms): 414 to 754 s each on 16 vCPUs (AMD EPYC, Intel Xeon)."]}